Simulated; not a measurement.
{"series": "Guests at the coincidence interface of Ru(0001) with Ti-terminated TiN(111)", "what_changes": "the guest", "about": "These values are gathered from the members' own records, and the series may have further members that aren't given here. A pair of members is compared in the methods that have both. The methods disagree on it if two put it in opposite orders, each by more than any stated margin, and it's otherwise too close to tell if one is within that margin. Signs are counted likewise. A percentage is null where the mean size is within the margin. Agreement between methods doesn't show that they're right.", "quantities": [{"quantity": "segregation energy, in eV: the guest's lowest form at the interface less its lowest in the bulk, so negative where it's bound", "methods_and_checks": [{"for": ["H", "B", "C", "N", "O", "F", "Mg", "Al", "Si", "P", "S", "Ti", "V", "Ni", "Cu", "Zn", "Ge", "Zr", "Nb", "Mo", "Pd", "Ag", "In", "Sn", "Hf", "Ta", "W", "Re", "Pt", "Au"], "about": "r²SCAN relaxations, from a learned potential's search, with the other methods as single points on those structures, scaled to their own lattices. They're at 0 K, with one guest in a small periodic cell. In our tests on 6 cases at interfaces, twice the area moved the lowest segregation energy by 0.04 eV on average (8% of the mean size, and at most 0.11 eV), and the change in the work of separation by 0.07 eV on average (8% of the mean size, and at most 0.18 eV). Harder searches on other potentials found a form over 0.05 eV lower, in the bulk or at the interface, in none of 20 random cases, and on the faces in 4 of 20. None of those tests had a compound wire or SiO2. Too few measurements could be compared to pass or fail our segregation energies at interfaces. Against the only one, a loosely measured enthalpy at Al's interface with Al₂O₃, r²SCAN bound the guest too weakly, by 57% of the measured size."}, {"for": ["Cr", "Mn", "Fe", "Co"], "about": "r²SCAN relaxations, from a learned potential's search, with the other methods as single points on those structures, scaled to their own lattices. They're at 0 K, with one guest in a small periodic cell. In our tests on 6 cases at interfaces, twice the area moved the lowest segregation energy by 0.04 eV on average (8% of the mean size, and at most 0.11 eV), and the change in the work of separation by 0.07 eV on average (8% of the mean size, and at most 0.18 eV). Harder searches on other potentials found a form over 0.05 eV lower, in the bulk or at the interface, in none of 20 random cases, and on the faces in 4 of 20. None of those tests had a compound wire or SiO2. Too few measurements could be compared to pass or fail our segregation energies at interfaces. Against the only one, a loosely measured enthalpy at Al's interface with Al₂O₃, r²SCAN bound the guest too weakly, by 57% of the measured size."}], "members": [{"member": "H", "r²SCAN": -0.52, "PBEsol": -0.5, "RPBE": -0.47}, {"member": "B", "r²SCAN": -1.11, "PBEsol": -1.15, "RPBE": -1.01}, {"member": "C", "r²SCAN": -2.03, "PBEsol": -1.97, "RPBE": -1.82}, {"member": "N", "r²SCAN": -3.03, "PBEsol": -2.98, "RPBE": -2.78}, {"member": "O", "r²SCAN": -3.74, "PBEsol": -3.73, "RPBE": -3.43}, {"member": "F", "r²SCAN": -3.58, "PBEsol": -3.62, "RPBE": -3.23}, {"member": "Mg"}, {"member": "Al"}, {"member": "Si", "PBEsol": -0.63, "RPBE": -0.59}, {"member": "P", "r²SCAN": -1.39, "PBEsol": -1.34, "RPBE": -1.31}, {"member": "S", "r²SCAN": -1.88, "PBEsol": -1.88, "RPBE": -1.72}, {"member": "Ti", "r²SCAN": -0.21, "PBEsol": -0.2, "RPBE": -0.18}, {"member": "V", "r²SCAN": -0.12, "PBEsol": -0.13, "RPBE": -0.12}, {"member": "Cr", "r²SCAN": -0.09, "PBEsol": -0.08, "RPBE": -0.07}, {"member": "Mn", "r²SCAN": -0.12, "PBEsol": -0.09, "RPBE": -0.1}, {"member": "Fe", "PBEsol": -0.22, "RPBE": -0.21}, {"member": "Co", "r²SCAN": -0.45, "PBEsol": -0.42, "RPBE": -0.38}, {"member": "Ni", "PBEsol": -0.59, "RPBE": -0.52}, {"member": "Cu"}, {"member": "Zn"}, {"member": "Ge", "r²SCAN": -0.69, "RPBE": -0.63}, {"member": "Zr", "r²SCAN": -0.33, "RPBE": -0.29}, {"member": "Nb", "r²SCAN": -0.19, "PBEsol": -0.2, "RPBE": -0.17}, {"member": "Mo", "r²SCAN": -0.11, "PBEsol": -0.11, "RPBE": -0.1}, {"member": "Pd"}, {"member": "Ag"}, {"member": "In"}, {"member": "Sn", "r²SCAN": -0.77, "PBEsol": -0.87, "RPBE": -0.74}, {"member": "Hf", "PBEsol": -0.29, "RPBE": -0.27}, {"member": "Ta", "r²SCAN": -0.18, "PBEsol": -0.19, "RPBE": -0.16}, {"member": "W", "r²SCAN": -0.11, "PBEsol": -0.11, "RPBE": -0.09}, {"member": "Re", "r²SCAN": -0.06, "PBEsol": -0.06, "RPBE": -0.05}, {"member": "Pt", "r²SCAN": -0.69, "PBEsol": -0.66, "RPBE": -0.63}, {"member": "Au", "r²SCAN": -0.94, "PBEsol": -0.95, "RPBE": -0.88}]}, {"quantity": "change in the ideal work of separation, in eV for each guest, when the interface is parted into two free faces, with the guest on the face of the wire", "methods_and_checks": [{"for": ["H", "B", "C", "N", "O", "F", "Mg", "Al", "Si", "P", "S", "Ti", "V", "Ni", "Cu", "Zn", "Ge", "Zr", "Nb", "Mo", "Pd", "Ag", "In", "Sn", "Hf", "Ta", "W", "Pt", "Au"], "about": "r²SCAN relaxations, from a learned potential's search, with the other methods as single points on those structures, scaled to their own lattices. They're at 0 K, with one guest in a small periodic cell. In our tests on 6 cases at interfaces, twice the area moved the lowest segregation energy by 0.04 eV on average (8% of the mean size, and at most 0.11 eV), and the change in the work of separation by 0.07 eV on average (8% of the mean size, and at most 0.18 eV). Harder searches on other potentials found a form over 0.05 eV lower, in the bulk or at the interface, in none of 20 random cases, and on the faces in 4 of 20. None of those tests had a compound wire or SiO2. This sort missed its lab check, of the sign of a guest's effect on adhesion. With the guest in the lowest form that counted on either face, r²SCAN (in some cases r²SCAN+rVV10) had the right sign in 12 of 13 cases where it lowers a measured adhesion, and in 6 of 11 where it raises one (3 of 11 before we found values on oxides' faces unsound, and stopped counting them). With the guest kept on the wire's face those were 9 of 13 and 9 of 11. Most of the measurements are loose, and a bare face can be far more reactive than a real one."}, {"for": ["Cr", "Mn", "Fe", "Co"], "about": "r²SCAN relaxations, from a learned potential's search, with the other methods as single points on those structures, scaled to their own lattices. They're at 0 K, with one guest in a small periodic cell. In our tests on 6 cases at interfaces, twice the area moved the lowest segregation energy by 0.04 eV on average (8% of the mean size, and at most 0.11 eV), and the change in the work of separation by 0.07 eV on average (8% of the mean size, and at most 0.18 eV). Harder searches on other potentials found a form over 0.05 eV lower, in the bulk or at the interface, in none of 20 random cases, and on the faces in 4 of 20. None of those tests had a compound wire or SiO2. This sort missed its lab check, of the sign of a guest's effect on adhesion. With the guest in the lowest form that counted on either face, r²SCAN (in some cases r²SCAN+rVV10) had the right sign in 12 of 13 cases where it lowers a measured adhesion, and in 6 of 11 where it raises one (3 of 11 before we found values on oxides' faces unsound, and stopped counting them). With the guest kept on the wire's face those were 9 of 13 and 9 of 11. Most of the measurements are loose, and a bare face can be far more reactive than a real one."}], "members": [{"member": "H", "note": "In r²SCAN, PBEsol and RPBE, on the faces, the cell without the guest is magnetic, and the guest can change its moments. The clean Ru parts more easily within itself, so this isn't where the joint would break, and its own atoms may also gain by staying on the other face.", "r²SCAN": -0.46, "PBEsol": -0.42, "RPBE": -0.43}, {"member": "B", "note": "In r²SCAN, PBEsol and RPBE, on the faces, the cell without the guest is magnetic, and the guest can change its moments. The clean Ru parts more easily within itself, so this isn't where the joint would break, and its own atoms may also gain by staying on the other face.", "r²SCAN": -0.12, "PBEsol": -0.01, "RPBE": 0.03}, {"member": "C", "note": "In r²SCAN, PBEsol and RPBE, on the faces, the cell without the guest is magnetic, and the guest can change its moments. The clean Ru parts more easily within itself, so this isn't where the joint would break, and its own atoms may also gain by staying on the other face.", "r²SCAN": 0.27, "PBEsol": 0.38}, {"member": "N", "note": "In r²SCAN, PBEsol and RPBE, on the faces, the cell without the guest is magnetic, and the guest can change its moments. The clean Ru parts more easily within itself, so this isn't where the joint would break, and its own atoms may also gain by staying on the other face.", "r²SCAN": -0.1, "PBEsol": -0.07, "RPBE": -0.26}, {"member": "O", "note": "In r²SCAN, PBEsol and RPBE, on the faces, the cell without the guest is magnetic, and the guest can change its moments. The clean Ru parts more easily within itself, so this isn't where the joint would break, and its own atoms may also gain by staying on the other face.", "RPBE": -0.83}, {"member": "F", "note": "In r²SCAN, PBEsol and RPBE, on the faces, the cell without the guest is magnetic, and the guest can change its moments. The clean Ru parts more easily within itself, so this isn't where the joint would break, and its own atoms may also gain by staying on the other face.", "r²SCAN": -1.48, "PBEsol": -1.67, "RPBE": -1.74}, {"member": "Mg", "note": "In r²SCAN, PBEsol and RPBE, on the faces, the cell without the guest is magnetic, and the guest can change its moments. The clean Ru parts more easily within itself, so this isn't where the joint would break, and its own atoms may also gain by staying on the other face.", "r²SCAN": -1.4, "PBEsol": -1.53, "RPBE": -1.28}, {"member": "Al", "note": "In r²SCAN, PBEsol and RPBE, on the faces, the cell without the guest is magnetic, and the guest can change its moments. The clean Ru parts more easily within itself, so this isn't where the joint would break, and its own atoms may also gain by staying on the other face.", "PBEsol": -0.78, "RPBE": -0.65}, {"member": "Si", "note": "In r²SCAN, PBEsol and RPBE, on the faces, the cell without the guest is magnetic, and the guest can change its moments. The clean Ru parts more easily within itself, so this isn't where the joint would break, and its own atoms may also gain by staying on the other face.", "r²SCAN": -0.55, "PBEsol": -0.54, "RPBE": -0.47}, {"member": "P", "note": "In r²SCAN, PBEsol and RPBE, on the faces, the cell without the guest is magnetic, and the guest can change its moments. The clean Ru parts more easily within itself, so this isn't where the joint would break, and its own atoms may also gain by staying on the other face.", "r²SCAN": -1.25, "PBEsol": -1.04, "RPBE": -1.18}, {"member": "S", "note": "In r²SCAN, PBEsol and RPBE, on the faces, the cell without the guest is magnetic, and the guest can change its moments. The clean Ru parts more easily within itself, so this isn't where the joint would break, and its own atoms may also gain by staying on the other face.", "r²SCAN": -2.91, "PBEsol": -2.68, "RPBE": -2.81}, {"member": "Ti", "note": "In r²SCAN, PBEsol and RPBE, on the faces, the cell without the guest is magnetic, and the guest can change its moments. The clean Ru parts more easily within itself, so this isn't where the joint would break, and its own atoms may also gain by staying on the other face.", "r²SCAN": -0.39, "PBEsol": -0.33, "RPBE": -0.35}, {"member": "V", "note": "In r²SCAN, PBEsol and RPBE, on the faces, the cell without the guest is magnetic, and the guest can change its moments. The clean Ru parts more easily within itself, so this isn't where the joint would break, and its own atoms may also gain by staying on the other face.", "r²SCAN": -0.46, "PBEsol": -0.4, "RPBE": -0.41}, {"member": "Cr", "r²SCAN": -0.33, "PBEsol": -0.36, "RPBE": -0.37}, {"member": "Mn", "PBEsol": -0.15, "RPBE": -0.27}, {"member": "Fe", "r²SCAN": -0.26, "PBEsol": 0.01, "RPBE": -0.12}, {"member": "Co", "r²SCAN": 0.04, "PBEsol": 0.27, "RPBE": 0.15}, {"member": "Ni", "note": "In r²SCAN, PBEsol and RPBE, on the faces, the cell without the guest is magnetic, and the guest can change its moments. The clean Ru parts more easily within itself, so this isn't where the joint would break, and its own atoms may also gain by staying on the other face.", "r²SCAN": 0.18, "PBEsol": 0.17, "RPBE": 0.11}, {"member": "Cu", "note": "In r²SCAN, PBEsol and RPBE, on the faces, the cell without the guest is magnetic, and the guest can change its moments. The clean Ru parts more easily within itself, so this isn't where the joint would break, and its own atoms may also gain by staying on the other face.", "r²SCAN": -0.21, "PBEsol": -0.19, "RPBE": -0.26}, {"member": "Zn", "note": "In r²SCAN, PBEsol and RPBE, on the faces, the cell without the guest is magnetic, and the guest can change its moments. The clean Ru parts more easily within itself, so this isn't where the joint would break, and its own atoms may also gain by staying on the other face.", "PBEsol": -0.7}, {"member": "Ge", "note": "In r²SCAN, PBEsol and RPBE, on the faces, the cell without the guest is magnetic, and the guest can change its moments. The clean Ru parts more easily within itself, so this isn't where the joint would break, and its own atoms may also gain by staying on the other face.", "r²SCAN": -0.97, "PBEsol": -0.95, "RPBE": -0.91}, {"member": "Zr", "note": "In r²SCAN, PBEsol and RPBE, on the faces, the cell without the guest is magnetic, and the guest can change its moments. The clean Ru parts more easily within itself, so this isn't where the joint would break, and its own atoms may also gain by staying on the other face.", "r²SCAN": -1.26, "PBEsol": -1.32, "RPBE": -1.07}, {"member": "Nb", "note": "In r²SCAN, PBEsol and RPBE, on the faces, the cell without the guest is magnetic, and the guest can change its moments. The clean Ru parts more easily within itself, so this isn't where the joint would break, and its own atoms may also gain by staying on the other face.", "r²SCAN": -0.39, "PBEsol": -0.41}, {"member": "Mo", "note": "In r²SCAN, PBEsol and RPBE, on the faces, the cell without the guest is magnetic, and the guest can change its moments. The clean Ru parts more easily within itself, so this isn't where the joint would break, and its own atoms may also gain by staying on the other face.", "PBEsol": -0.27}, {"member": "Pd", "note": "In r²SCAN, PBEsol and RPBE, on the faces, the cell without the guest is magnetic, and the guest can change its moments. The clean Ru parts more easily within itself, so this isn't where the joint would break, and its own atoms may also gain by staying on the other face.", "r²SCAN": -0.22, "PBEsol": -0.19, "RPBE": -0.26}, {"member": "Ag", "note": "In r²SCAN, PBEsol and RPBE, on the faces, the cell without the guest is magnetic, and the guest can change its moments. The clean Ru parts more easily within itself, so this isn't where the joint would break, and its own atoms may also gain by staying on the other face.", "r²SCAN": -1.18, "PBEsol": -1.01, "RPBE": -1.4}, {"member": "In", "note": "In r²SCAN, PBEsol and RPBE, on the faces, the cell without the guest is magnetic, and the guest can change its moments. The clean Ru parts more easily within itself, so this isn't where the joint would break, and its own atoms may also gain by staying on the other face.", "r²SCAN": -1.73, "PBEsol": -1.67, "RPBE": -1.63}, {"member": "Sn", "note": "In r²SCAN, PBEsol and RPBE, on the faces, the cell without the guest is magnetic, and the guest can change its moments. The clean Ru parts more easily within itself, so this isn't where the joint would break, and its own atoms may also gain by staying on the other face.", "r²SCAN": -1.73, "PBEsol": -1.67, "RPBE": -1.58}, {"member": "Hf", "note": "In r²SCAN, PBEsol and RPBE, on the faces, the cell without the guest is magnetic, and the guest can change its moments. The clean Ru parts more easily within itself, so this isn't where the joint would break, and its own atoms may also gain by staying on the other face.", "r²SCAN": -0.99, "PBEsol": -1.09, "RPBE": -0.89}, {"member": "Ta", "note": "In r²SCAN, PBEsol and RPBE, on the faces, the cell without the guest is magnetic, and the guest can change its moments. The clean Ru parts more easily within itself, so this isn't where the joint would break, and its own atoms may also gain by staying on the other face.", "r²SCAN": -0.36, "PBEsol": -0.29}, {"member": "W", "note": "In r²SCAN, PBEsol and RPBE, on the faces, the cell without the guest is magnetic, and the guest can change its moments. The clean Ru parts more easily within itself, so this isn't where the joint would break, and its own atoms may also gain by staying on the other face."}, {"member": "Pt", "note": "In r²SCAN, PBEsol and RPBE, on the faces, the cell without the guest is magnetic, and the guest can change its moments. The clean Ru parts more easily within itself, so this isn't where the joint would break, and its own atoms may also gain by staying on the other face.", "r²SCAN": 0.01, "PBEsol": 0.01, "RPBE": -0.03}, {"member": "Au", "note": "In r²SCAN, PBEsol and RPBE, on the faces, the cell without the guest is magnetic, and the guest can change its moments. The clean Ru parts more easily within itself, so this isn't where the joint would break, and its own atoms may also gain by staying on the other face.", "r²SCAN": -0.69, "PBEsol": -0.6, "RPBE": -0.7}]}, {"quantity": "change in the ideal work of separation, in eV for each guest, when the interface is parted into two free faces, with the guest on the face of the other material", "methods_and_checks": [{"for": ["H", "B", "C", "N", "O", "F", "Mg", "Al", "Si", "P", "S", "Ti", "V", "Ni", "Cu", "Zn", "Ge", "Zr", "Nb", "Mo", "Pd", "Ag", "In", "Sn", "Hf", "Ta", "W", "Pt", "Au"], "about": "r²SCAN relaxations, from a learned potential's search, with the other methods as single points on those structures, scaled to their own lattices. They're at 0 K, with one guest in a small periodic cell. In our tests on 6 cases at interfaces, twice the area moved the lowest segregation energy by 0.04 eV on average (8% of the mean size, and at most 0.11 eV), and the change in the work of separation by 0.07 eV on average (8% of the mean size, and at most 0.18 eV). Harder searches on other potentials found a form over 0.05 eV lower, in the bulk or at the interface, in none of 20 random cases, and on the faces in 4 of 20. None of those tests had a compound wire or SiO2. This sort missed its lab check, of the sign of a guest's effect on adhesion. With the guest in the lowest form that counted on either face, r²SCAN (in some cases r²SCAN+rVV10) had the right sign in 12 of 13 cases where it lowers a measured adhesion, and in 6 of 11 where it raises one (3 of 11 before we found values on oxides' faces unsound, and stopped counting them). With the guest kept on the wire's face those were 9 of 13 and 9 of 11. Most of the measurements are loose, and a bare face can be far more reactive than a real one."}, {"for": ["Cr", "Mn", "Fe", "Co"], "about": "r²SCAN relaxations, from a learned potential's search, with the other methods as single points on those structures, scaled to their own lattices. They're at 0 K, with one guest in a small periodic cell. In our tests on 6 cases at interfaces, twice the area moved the lowest segregation energy by 0.04 eV on average (8% of the mean size, and at most 0.11 eV), and the change in the work of separation by 0.07 eV on average (8% of the mean size, and at most 0.18 eV). Harder searches on other potentials found a form over 0.05 eV lower, in the bulk or at the interface, in none of 20 random cases, and on the faces in 4 of 20. None of those tests had a compound wire or SiO2. This sort missed its lab check, of the sign of a guest's effect on adhesion. With the guest in the lowest form that counted on either face, r²SCAN (in some cases r²SCAN+rVV10) had the right sign in 12 of 13 cases where it lowers a measured adhesion, and in 6 of 11 where it raises one (3 of 11 before we found values on oxides' faces unsound, and stopped counting them). With the guest kept on the wire's face those were 9 of 13 and 9 of 11. Most of the measurements are loose, and a bare face can be far more reactive than a real one."}], "members": [{"member": "H", "note": "In r²SCAN, PBEsol and RPBE, on the faces, the cell without the guest is magnetic, and the guest can change its moments. The clean Ru parts more easily within itself, so this isn't where the joint would break, and its own atoms may also gain by staying on the other face.", "r²SCAN": -1.13, "PBEsol": -1.01, "RPBE": -1.09}, {"member": "B", "note": "In r²SCAN, PBEsol and RPBE, on the faces, the cell without the guest is magnetic, and the guest can change its moments. The clean Ru parts more easily within itself, so this isn't where the joint would break, and its own atoms may also gain by staying on the other face.", "r²SCAN": 0.83, "PBEsol": 0.88, "RPBE": 0.83}, {"member": "C", "note": "In r²SCAN, PBEsol and RPBE, on the faces, the cell without the guest is magnetic, and the guest can change its moments. The clean Ru parts more easily within itself, so this isn't where the joint would break, and its own atoms may also gain by staying on the other face.", "PBEsol": 0.52, "RPBE": 0.27}, {"member": "N", "note": "In r²SCAN, PBEsol and RPBE, on the faces, the cell without the guest is magnetic, and the guest can change its moments. The clean Ru parts more easily within itself, so this isn't where the joint would break, and its own atoms may also gain by staying on the other face.", "r²SCAN": -1.49, "PBEsol": -1.3, "RPBE": -1.59}, {"member": "O", "note": "In r²SCAN, PBEsol and RPBE, on the faces, the cell without the guest is magnetic, and the guest can change its moments. The clean Ru parts more easily within itself, so this isn't where the joint would break, and its own atoms may also gain by staying on the other face.", "r²SCAN": -3.07, "PBEsol": -3.05, "RPBE": -3.2}, {"member": "F", "note": "In r²SCAN, PBEsol and RPBE, on the faces, the cell without the guest is magnetic, and the guest can change its moments. The clean Ru parts more easily within itself, so this isn't where the joint would break, and its own atoms may also gain by staying on the other face.", "r²SCAN": -3.72, "PBEsol": -3.86, "RPBE": -3.89}, {"member": "Mg", "note": "In r²SCAN, PBEsol and RPBE, on the faces, the cell without the guest is magnetic, and the guest can change its moments. The clean Ru parts more easily within itself, so this isn't where the joint would break, and its own atoms may also gain by staying on the other face.", "r²SCAN": -0.69, "PBEsol": -0.98, "RPBE": -0.7}, {"member": "Al", "note": "In r²SCAN, PBEsol and RPBE, on the faces, the cell without the guest is magnetic, and the guest can change its moments. The clean Ru parts more easily within itself, so this isn't where the joint would break, and its own atoms may also gain by staying on the other face.", "r²SCAN": 1.0, "PBEsol": 0.89, "RPBE": 0.91}, {"member": "Si", "note": "In r²SCAN, PBEsol and RPBE, on the faces, the cell without the guest is magnetic, and the guest can change its moments. The clean Ru parts more easily within itself, so this isn't where the joint would break, and its own atoms may also gain by staying on the other face.", "r²SCAN": 0.68, "PBEsol": 0.74, "RPBE": 0.57}, {"member": "P", "note": "In r²SCAN, PBEsol and RPBE, on the faces, the cell without the guest is magnetic, and the guest can change its moments. The clean Ru parts more easily within itself, so this isn't where the joint would break, and its own atoms may also gain by staying on the other face.", "r²SCAN": -1.17, "PBEsol": -0.96, "RPBE": -1.23}, {"member": "S", "note": "In r²SCAN, PBEsol and RPBE, on the faces, the cell without the guest is magnetic, and the guest can change its moments. The clean Ru parts more easily within itself, so this isn't where the joint would break, and its own atoms may also gain by staying on the other face.", "r²SCAN": -3.84, "PBEsol": -3.44, "RPBE": -3.75}, {"member": "Ti", "note": "In r²SCAN, PBEsol and RPBE, on the faces, the cell without the guest is magnetic, and the guest can change its moments. The clean Ru parts more easily within itself, so this isn't where the joint would break, and its own atoms may also gain by staying on the other face.", "r²SCAN": 1.8, "PBEsol": 2.1, "RPBE": 1.84}, {"member": "V", "note": "In r²SCAN, PBEsol and RPBE, on the faces, the cell without the guest is magnetic, and the guest can change its moments. The clean Ru parts more easily within itself, so this isn't where the joint would break, and its own atoms may also gain by staying on the other face.", "r²SCAN": 1.51, "PBEsol": 2.1, "RPBE": 1.69}, {"member": "Cr", "r²SCAN": 0.54, "PBEsol": 1.54, "RPBE": 0.91}, {"member": "Mn", "r²SCAN": 0.52, "PBEsol": 1.17, "RPBE": 0.65}, {"member": "Fe", "r²SCAN": 0.7, "PBEsol": 1.07}, {"member": "Co", "PBEsol": 0.85, "RPBE": 0.45}, {"member": "Ni", "note": "In r²SCAN, PBEsol and RPBE, on the faces, the cell without the guest is magnetic, and the guest can change its moments. The clean Ru parts more easily within itself, so this isn't where the joint would break, and its own atoms may also gain by staying on the other face.", "r²SCAN": 0.37, "PBEsol": 0.47, "RPBE": 0.11}, {"member": "Cu", "note": "In r²SCAN, PBEsol and RPBE, on the faces, the cell without the guest is magnetic, and the guest can change its moments. The clean Ru parts more easily within itself, so this isn't where the joint would break, and its own atoms may also gain by staying on the other face.", "r²SCAN": -0.1, "PBEsol": -0.09, "RPBE": -0.41}, {"member": "Zn", "note": "In r²SCAN, PBEsol and RPBE, on the faces, the cell without the guest is magnetic, and the guest can change its moments. The clean Ru parts more easily within itself, so this isn't where the joint would break, and its own atoms may also gain by staying on the other face.", "r²SCAN": -0.21, "PBEsol": -0.27, "RPBE": -0.5}, {"member": "Ge", "note": "In r²SCAN, PBEsol and RPBE, on the faces, the cell without the guest is magnetic, and the guest can change its moments. The clean Ru parts more easily within itself, so this isn't where the joint would break, and its own atoms may also gain by staying on the other face.", "r²SCAN": -0.36, "PBEsol": -0.29, "RPBE": -0.49}, {"member": "Zr", "note": "In r²SCAN, PBEsol and RPBE, on the faces, the cell without the guest is magnetic, and the guest can change its moments. The clean Ru parts more easily within itself, so this isn't where the joint would break, and its own atoms may also gain by staying on the other face.", "r²SCAN": 1.22, "PBEsol": 1.49, "RPBE": 1.34}, {"member": "Nb", "note": "In r²SCAN, PBEsol and RPBE, on the faces, the cell without the guest is magnetic, and the guest can change its moments. The clean Ru parts more easily within itself, so this isn't where the joint would break, and its own atoms may also gain by staying on the other face.", "r²SCAN": 2.09, "PBEsol": 2.49, "RPBE": 2.15}, {"member": "Mo", "note": "In r²SCAN, PBEsol and RPBE, on the faces, the cell without the guest is magnetic, and the guest can change its moments. The clean Ru parts more easily within itself, so this isn't where the joint would break, and its own atoms may also gain by staying on the other face.", "r²SCAN": 2.25, "PBEsol": 2.5, "RPBE": 2.13}, {"member": "Pd", "note": "In r²SCAN, PBEsol and RPBE, on the faces, the cell without the guest is magnetic, and the guest can change its moments. The clean Ru parts more easily within itself, so this isn't where the joint would break, and its own atoms may also gain by staying on the other face.", "r²SCAN": -0.7, "PBEsol": -0.47, "RPBE": -0.92}, {"member": "Ag", "note": "In r²SCAN, PBEsol and RPBE, on the faces, the cell without the guest is magnetic, and the guest can change its moments. The clean Ru parts more easily within itself, so this isn't where the joint would break, and its own atoms may also gain by staying on the other face.", "r²SCAN": -1.43, "PBEsol": -1.3, "RPBE": -1.75}, {"member": "In", "note": "In r²SCAN, PBEsol and RPBE, on the faces, the cell without the guest is magnetic, and the guest can change its moments. The clean Ru parts more easily within itself, so this isn't where the joint would break, and its own atoms may also gain by staying on the other face.", "r²SCAN": -0.89, "PBEsol": -0.85, "RPBE": -1.08}, {"member": "Sn", "note": "In r²SCAN, PBEsol and RPBE, on the faces, the cell without the guest is magnetic, and the guest can change its moments. The clean Ru parts more easily within itself, so this isn't where the joint would break, and its own atoms may also gain by staying on the other face.", "r²SCAN": -0.94, "PBEsol": -0.86, "RPBE": -1.06}, {"member": "Hf", "note": "In r²SCAN, PBEsol and RPBE, on the faces, the cell without the guest is magnetic, and the guest can change its moments. The clean Ru parts more easily within itself, so this isn't where the joint would break, and its own atoms may also gain by staying on the other face.", "r²SCAN": 2.09, "PBEsol": 2.12, "RPBE": 1.97}, {"member": "Ta", "note": "In r²SCAN, PBEsol and RPBE, on the faces, the cell without the guest is magnetic, and the guest can change its moments. The clean Ru parts more easily within itself, so this isn't where the joint would break, and its own atoms may also gain by staying on the other face.", "r²SCAN": 2.99, "PBEsol": 3.2, "RPBE": 2.9}, {"member": "W", "note": "In r²SCAN, PBEsol and RPBE, on the faces, the cell without the guest is magnetic, and the guest can change its moments. The clean Ru parts more easily within itself, so this isn't where the joint would break, and its own atoms may also gain by staying on the other face.", "r²SCAN": 3.19, "PBEsol": 3.31, "RPBE": 2.97}, {"member": "Pt", "note": "In r²SCAN, PBEsol and RPBE, on the faces, the cell without the guest is magnetic, and the guest can change its moments. The clean Ru parts more easily within itself, so this isn't where the joint would break, and its own atoms may also gain by staying on the other face.", "r²SCAN": -0.45, "PBEsol": -0.19, "RPBE": -0.68}, {"member": "Au", "note": "In r²SCAN, PBEsol and RPBE, on the faces, the cell without the guest is magnetic, and the guest can change its moments. The clean Ru parts more easily within itself, so this isn't where the joint would break, and its own atoms may also gain by staying on the other face.", "r²SCAN": -1.28, "PBEsol": -1.07, "RPBE": -1.57}]}]}